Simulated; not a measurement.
{"formula": "Ba2Sn3O8", "space_group": "C2/m", "property": "infrared spectrum", "method": {"name": "r²SCAN, from the harmonic vibrations at Γ and the Born charges", "program": "dft", "known_error": "In our tests of r²SCAN on 200 measured infrared and Raman lines of 41 crystals, half of the frequencies were within 1.6% and nine in ten within 7%, soft ones worst, but no intensity was compared with a measurement."}, "notes": ["By symmetry, the optical modes are 10Ag + 8Bg, seen in Raman spectra alone; and 7Au + 11Bu, seen in infrared spectra alone.", "The lines are at their harmonic, transverse frequencies. Stability away from Γ wasn't calculated. Only some are described one by one, mostly the strongest. Intensities are areas, averaged over directions and for a mole of the formula as it's written. A relative one has the largest as 100, and is null where symmetry forbids the line. Brackets give the direction of the field that is absorbed. Only the main shares of the kinetic energy are given. A line with no motion named may still stretch bonds.", "The values leave out spin–orbit coupling.", "The remaining notes are on the crystal's structure and ground state.", "The gap in r²SCAN is typically 20 to 30% too narrow, by our tests."], "structure": {"cell": {"a": 12.628, "b": 6.488, "c": 5.476, "beta": 110.01}, "sites": [["Ba", "4i", 0.2821, 0, 0.8319], ["Sn", "2a", 0, 0, 0], ["Sn", "4h", 0, 0.2594, 0.5], ["O", "4i", 0.0914, 0, 0.4032], ["O", "4i", 0.3965, 0, 0.5215], ["O", "8j", 0.0929, 0.217, 0.8853]], "relaxed_in": "r²SCAN", "starting_structure": "a calculated one, made by putting other elements into a structure from the Materials Project or the Crystallography Open Database and relaxing it with the learned potential PET-OMat"}, "values": {"infrared_active_lines": 18, "strongest_line_cm-1": 349, "its_intensity_km_per_mol": 1760, "total_intensity_km_per_mol": 8005, "highest_polar_longitudinal_frequency_cm-1": 634, "lines": [{"frequency_cm-1": 94, "symmetry": "Bg", "relative_intensity": null, "raman_active": true, "kinetic_energy": "Ba 63%, Sn 29%"}, {"frequency_cm-1": 294, "symmetry": "Bu (⊥ b)", "relative_intensity": 26, "raman_active": false, "kinetic_energy": "O 77%, Sn 22%"}, {"frequency_cm-1": 346, "symmetry": "Bu (⊥ b)", "relative_intensity": 41, "raman_active": false, "kinetic_energy": "O 87%", "motion": "stretches Sn–O"}, {"frequency_cm-1": 349, "symmetry": "Au (∥ b)", "relative_intensity": 100, "raman_active": false, "kinetic_energy": "O 81%, Sn 19%", "motion": "stretches Sn–O"}, {"frequency_cm-1": 445, "symmetry": "Au (∥ b)", "relative_intensity": 28, "raman_active": false, "kinetic_energy": "O 95%", "motion": "stretches Sn–O"}, {"frequency_cm-1": 464, "symmetry": "Bu (⊥ b)", "relative_intensity": 71, "raman_active": false, "kinetic_energy": "O 85%", "motion": "stretches Sn–O"}, {"frequency_cm-1": 491, "symmetry": "Bu (⊥ b)", "relative_intensity": 74, "raman_active": false, "kinetic_energy": "O 82%, Sn 18%", "motion": "stretches Sn–O"}, {"frequency_cm-1": 522, "symmetry": "Au (∥ b)", "relative_intensity": 18, "raman_active": false, "kinetic_energy": "O 95%", "motion": "stretches Sn–O"}, {"frequency_cm-1": 544, "symmetry": "Bu (⊥ b)", "relative_intensity": 25, "raman_active": false, "kinetic_energy": "O 94%", "motion": "stretches Sn–O"}, {"frequency_cm-1": 618, "symmetry": "Ag", "relative_intensity": null, "raman_active": true, "kinetic_energy": "O 99%", "motion": "stretches Sn–O"}], "all_absorbing_lines_cm-1": [99, 110, 132, 143, 179, 263, 264, 294, 324, 346, 349, 445, 464, 491, 522, 544, 565, 595], "their_relative_intensities": [1, 4, 6, 13, 9, 8, 12, 26, 7, 41, 100, 28, 71, 74, 18, 25, 0, 9]}, "ground_state": {"method": "r²SCAN", "program": "dft", "energy_above_hull_meV_per_atom": 46, "magnetic_order": "none"}, "notes_on_the_results": {"notes": ["The Born charges, as means over directions and each element's atoms, are 2.73 for Ba, 3.74 for Sn and −2.09 for O."]}, "run_times": {"this_property": ["r²SCAN DFPT Γ-point phonons, permittivity and Born charges with their ground state (13 atoms, 48 k-points, 96-point k-mesh for the field's response in a reduced basis): 6.8 min on 16 vCPUs (AMD EPYC)."]}}